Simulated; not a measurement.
{"formula": "FePt", "space_group": "P4/mmm", "property": "phonon spectrum", "method": {"name": "harmonic phonons by finite displacements in r²SCAN", "program": "The DFT code for the forces and phonopy 4.13 for the interpolation, with our own scripts for the force constants and sums", "known_error": "In our tests on crystals that r²SCAN makes magnetic metals, the highest optical frequency at Γ, without any longitudinal shift, was typically 4% from the measured one and at worst 19% (12 crystals), but it gave a stable ferromagnet (hcp Co) a large imaginary mode in two programs."}, "notes": ["The force constants are from frozen waves at 8 distinct wavevectors, on a superlattice that is at least 7 Å across.", "The electrons are smeared by 0.15 eV, which weakens any anomaly that comes from the Fermi surface.", "On a superlattice under 10 Å across the displacements may be off by 5% or more, since it has few of the long waves on which they rest.", "The sums over the modes are given whether or not the crystal survives to each temperature, and leave out anharmonicity, thermal expansion, the electrons' part and the spins' part.", "The k-points can move a metal's low modes far: in our tests a denser mesh raised one by half in one metal, and made a large imaginary one real in another.", "An instability that the Fermi surface causes between the calculated wavevectors could be missed, as could a weak one to a uniform strain.", "The Debye temperature is that of a Debye spectrum with the same mean frequency, and can lie far from the usual one, which rests on the sound waves.", "The dispersion's lines are in the reciprocal axes of the conventional cell, and run from Γ up to the wave that doubles the primitive cell. A point with * is interpolated, which is least sure for the lowest branches, and can make a real mode imaginary. On a superlattice under 10 Å across, a low mode with * can be off by half or more, as one was in our test of HfVGe.", "The values leave out spin–orbit coupling.", "The remaining notes are on the crystal's structure and ground state.", "r²SCAN can give a metal moments that are too large, or that the real one lacks, and can choose the wrong order."], "structure": {"cell": {"a": 2.732, "c": 3.726}, "sites": [["Fe", "1a", 0, 0, 0], ["Pt", "1d", 0.5, 0.5, 0.5]], "relaxed_in": "r²SCAN", "starting_structure": "a measured one from the Crystallography Open Database"}, "values": {"has_imaginary_modes": false, "highest_frequency_cm-1": 264, "optical_frequencies_at_gamma_cm-1": [162, 162, 239], "frequencies_at_zone_boundary_cm-1": {"Z": [71, 71, 115, 170, 170, 264], "R": [76, 85, 132, 143, 221, 240], "X": [83, 93, 166, 182, 216, 231], "M": [91, 158, 158, 201, 220, 220], "A": [93, 182, 182, 210, 210, 229]}, "dispersion_cm-1": {"(ζ, 0, 0)": {"ζ = 0": [0, 0, 0, 162, 162, 239], "ζ = 1/8*": [30, 37, 67, 155, 164, 237], "ζ = 1/4*": [61, 67, 127, 146, 178, 233], "ζ = 3/8*": [79, 86, 156, 169, 202, 231], "ζ = 1/2": [83, 93, 166, 182, 216, 231]}, "(ζ, ζ, 0)": {"ζ = 0": [0, 0, 0, 162, 162, 239], "ζ = 1/8*": [41, 49, 90, 152, 162, 235], "ζ = 1/4": [76, 81, 147, 163, 176, 224], "ζ = 3/8*": [87, 136, 156, 199, 209, 209], "ζ = 1/2": [91, 158, 158, 201, 220, 220]}, "(0, 0, ζ)": {"ζ = 0": [0, 0, 0, 162, 162, 239], "ζ = 1/8*": [29, 29, 48, 163, 163, 243], "ζ = 1/4*": [52, 52, 85, 166, 166, 251], "ζ = 3/8*": [66, 66, 108, 169, 169, 260], "ζ = 1/2": [71, 71, 115, 170, 170, 264]}}, "density_of_states": {"bin_width_cm-1": 20, "percent_of_modes": [0, 1, 3, 12, 11, 5, 7, 17, 12, 8, 9, 12, 3, 0]}, "mean_frequency_cm-1": 151, "mean_frequency_by_element_cm-1": {"Fe": 182, "Pt": 120}, "debye_temperature_of_the_mean_frequency_K": 290, "widest_gap_cm-1": 0, "zero_point_energy_meV_per_atom": 28.1, "vibrational_free_energy_meV_per_atom": {"50 K": 28, "100 K": 23, "200 K": 3, "298 K": -29, "600 K": -170, "1000 K": -417}, "vibrational_entropy_J_per_K_mol_atoms": {"50 K": 3.8, "100 K": 12.5, "200 K": 26.4, "298 K": 35.6, "600 K": 52.6, "1000 K": 65.2}, "isochoric_heat_capacity_J_per_K_mol_atoms": {"50 K": 8.0, "100 K": 16.9, "200 K": 22.4, "298 K": 23.7, "600 K": 24.6, "1000 K": 24.8}, "isochoric_specific_heat_at_298_K_J_per_g_K": 0.189, "mean_on_site_force_constant_N_per_m": {"Fe": 116, "Pt": 192}, "rms_displacement_along_one_axis_at_298_K_Å": {"Fe": 0.079, "Pt": 0.067}, "rms_displacement_along_one_axis_at_0_K_Å": {"Fe": 0.043, "Pt": 0.029}, "rms_displacement_by_axis_at_298_K_Å": {"Fe": {"c": 0.064, "perpendicular to c": 0.086}, "Pt": {"c": 0.081, "perpendicular to c": 0.06}}}, "measured": ["Measured on FePt (L1_0, P4/mmm): Debye temperature 340 K (correlated Debye model)."], "ground_state": {"method": "r²SCAN", "program": "dft", "energy_above_hull_meV_per_atom": 0, "magnetic_order": "ferromagnetic"}, "notes_on_the_results": {"notes": ["The zone's boundary is listed only where a wave doubles the cell. The softest mode there has 100% of its kinetic energy on Pt, and moves the atoms mostly perpendicular to c. Pt moves furthest.", "The spectrum has no gap wider than 6 cm⁻¹.", "The forces are those of its calculated ferromagnetic order at 0 K."]}, "run_times": {"this_property": ["r²SCAN single point (2 atoms, 8,000 k-points, spin-polarised): 50 s on 4 vCPUs (Intel Xeon).", "r²SCAN single point, 12 runs (spin-polarised): from 43 s (2 atoms, 8,000 k-points) to 12 min (8 atoms, 2,000 k-points) on 16 vCPUs, summing to 33 min.", "phonopy, phonon spectrum and thermal properties from given force constants (2 atoms): 1 s on 4 vCPUs (AMD EPYC).", "phonopy, phonon density of states from given force constants (2 atoms): 1 s on 4 vCPUs (AMD EPYC).", "phonopy, phonon dispersion from given force constants (2 atoms): 2 s on 4 vCPUs (AMD EPYC).", "Together these used 8.9 vCPU-hours."]}}